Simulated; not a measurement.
{"material": "amorphous Fe₆₀Ti₁₉B₁₄Si₇", "nominal_atomic_percent": {"B": 14.0, "Fe": 60.0, "Si": 7.0, "Ti": 19.0}, "how_its_cells_were_made": "The learned potential PET-OMat-S 1.0 cooled 4 melts of about 100 atoms (starting temperature 2400 to 2800 K) at 67 to 78 K/ps, with its pressure corrected to DFT's, to 45% of their starting temperature, and then to 300 K in a few ps. VASP, in r²SCAN at one k-point, with collinear spin from a ferromagnetic start, then relaxed each glass's atoms and volume at 0 K. So fast a quench leaves more disorder than a real glass has, and the composition may really crystallise or unmix.", "cell": "Number 3 of 4. One cell's values scatter about the glass's.", "atoms_in_the_cell": {"B": 14, "Fe": 60, "Si": 7, "Ti": 19}, "structure": {"method": "A learned potential's quench, relaxed in r²SCAN by VASP.", "cubic_cell_side_angstrom": 10.559, "positions_angstrom": {"B": [[5.23, 4.87, 5.62], [4.57, 5.89, 4.33], [6.2, 9.5, 10.48], [5.3, 2.13, 0.06], [8.21, 5.24, 6.65], [0.03, 4.95, 3.35], [10.09, 10.56, 6.95], [1.68, 7.02, 7.03], [4.98, 7.09, 8.36], [2.21, 0.22, 0.71], [2.28, 4.47, 1.0], [2.68, 2.92, 6.3], [1.2, 9.85, 1.76], [10.27, 9.01, 4.13]], "Fe": [[6.82, 8.09, 8.76], [6.06, 3.53, 1.31], [5.61, 7.89, 6.55], [2.97, 7.36, 8.57], [1.9, 1.95, 4.7], [6.3, 5.65, 7.35], [10.44, 9.37, 10.29], [0.62, 3.84, 5.2], [4.54, 3.51, 6.93], [9.08, 5.02, 4.85], [9.66, 1.56, 5.33], [4.34, 1.76, 8.92], [5.42, 0.09, 3.49], [9.89, 0.89, 9.02], [1.67, 3.71, 2.86], [6.73, 8.84, 4.66], [4.03, 5.12, 8.53], [8.18, 2.23, 1.16], [8.93, 9.76, 5.5], [7.82, 4.32, 2.98], [10.37, 5.88, 6.73], [6.81, 6.1, 4.85], [0.02, 0.24, 3.37], [9.39, 3.58, 7.24], [4.68, 1.97, 4.97], [3.51, 6.07, 0.29], [3.32, 4.11, 4.74], [9.02, 9.31, 8.18], [1.01, 10.35, 5.42], [4.88, 7.97, 10.47], [8.58, 3.11, 9.54], [3.69, 5.1, 2.49], [6.2, 0.72, 1.29], [4.94, 10.09, 5.82], [4.43, 8.02, 4.25], [2.04, 2.49, 0.42], [2.04, 0.77, 9.33], [5.96, 8.87, 1.94], [8.33, 1.32, 7.27], [10.16, 8.58, 2.03], [0.27, 8.2, 6.05], [1.73, 8.67, 3.45], [5.54, 4.09, 3.75], [3.53, 9.83, 2.13], [9.2, 6.07, 2.19], [3.93, 6.31, 6.42], [5.79, 1.38, 7.12], [1.99, 1.12, 2.57], [4.26, 0.14, 0.05], [2.91, 8.64, 6.05], [2.58, 3.06, 8.45], [7.09, 0.8, 5.16], [2.02, 4.83, 6.95], [3.16, 0.86, 6.8], [10.18, 6.99, 4.11], [0.34, 3.14, 9.27], [0.06, 7.51, 8.55], [6.34, 3.39, 8.65], [8.26, 10.2, 0.41], [4.05, 3.78, 10.49]], "Si": [[3.16, 10.49, 4.39], [7.9, 4.88, 0.67], [8.03, 7.78, 3.15], [6.79, 2.13, 3.22], [10.33, 6.91, 0.21], [6.99, 9.82, 7.04], [3.75, 7.54, 2.05]], "Ti": [[1.98, 6.26, 4.7], [6.92, 0.8, 9.3], [9.73, 2.7, 3.33], [4.53, 9.56, 8.38], [1.37, 6.31, 2.01], [10.47, 1.08, 0.9], [7.14, 3.37, 5.72], [4.1, 2.29, 2.34], [8.24, 10.45, 2.96], [0.79, 1.9, 7.14], [8.78, 5.67, 8.86], [7.88, 7.74, 0.44], [2.15, 8.45, 0.12], [8.28, 7.49, 6.49], [6.06, 6.24, 2.31], [5.97, 5.68, 9.92], [10.39, 4.12, 1.01], [1.4, 9.51, 7.92], [1.49, 5.42, 9.49]]}}, "density": {"method": "The volume that VASP's r²SCAN gave after the learned potential's quench.", "known_error": "Against 31 measured amorphous metals it was 3% high on average, and its root-mean-square error in a change was 9%.", "g_per_cm3": 6.5}}